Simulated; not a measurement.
{"formula": "LaSi", "space_group": "Pnma", "property": "thermal expansion", "method": {"name": "the quasi-harmonic approximation to first order (Grüneisen's relation), by finite displacements in r²SCAN", "program": "The DFT code for the forces and stresses, with our own scripts for the phonons and their sums", "known_error": "In our test of r²SCAN on 24 metals, mostly elements, the mean coefficient near 300 K was typically 10% from the measured one, and nine in ten were within 27%, while along an axis r²SCAN and PBEsol differed by up to 7 × 10⁻⁶/K in seven metals, and by 17 in a layered one."}, "notes": ["The phonons are frozen waves at one special wavevector, in a supercell of 32 atoms, with the crystal pulled and pushed by up to 0.8%.", "The modes and the stiffness are kept as at 0 K, so above 300 K a real crystal's coefficient usually rises further than these do.", "The full quasi-harmonic approximation, which lets the crystal soften as it swells and here, as a simplification, takes each frequency as a straight line in the strain, is no surer than the first order.", "In our test, a finer set of wavevectors typically moved the Grüneisen parameter of a group of modes by under 0.1, but by up to 0.4, and its mean frequency by up to 6%.", "The listed modes are at the volume of 0 K, and their Grüneisen parameters are for pressure from all sides. A single mode's is less sure than a group's, above all at a low frequency.", "In a metal the axes are much less sure than their mean.", "Left out are defects, melting and other changes of phase, and any anharmonicity beyond the modes' shift with strain.", "The spins are held in their order of 0 K at every temperature, so the change of volume as that order is lost, as in Invar, is left out too, as is their heat capacity.", "Heat's excitation of an ion's low-lying d or f levels isn't calculated, so where such levels are unequally filled the axes can be far off.", "In our test of r²SCAN on magnetic metals, the mean coefficient was 1% too high for Fe, 18% too high for Co, 19% too low for Ni (against values from memory), and 2.4 times the measured one for Cr, which is near its Néel point.", "A mean coefficient is over the directions, and at one temperature unless a range is named. The bulk moduli are Reuss's bound. Those at 0 and 300 K are the static lattice's at those temperatures' volumes, so they have only the softening that comes from swelling. The modes are grouped by frequency, and their Grüneisen parameters are weighted by heat capacity. Those, the thermal pressures and any compliances are at the volume of 0 K with zero-point motion, and the mean coefficient is the thermal pressure over three times the modulus there.", "Wavevectors q are in the reciprocal axes of the conventional cell."], "caution": "The crystal's structure or ground state is in some doubt; see the notes after the results.", "structure": {"cell": {"a": 8.463, "b": 4.026, "c": 6.082}, "sites": [["La", "4c", 0.18, 0.25, 0.1142], ["Si", "4c", 0.0316, 0.25, 0.6138]], "relaxed_in": "r²SCAN", "starting_structure": "a measured one from the Crystallography Open Database"}, "values": {"mean_linear_expansion_at_300_K_1e-6_per_K": 9.9, "expansion_by_axis_at_300_K_1e-6_per_K": {"a": 8.5, "b": 12.5, "c": 8.6}, "thermal_pressure_by_axis_at_300_K_MPa_per_K": {"a": 2.0, "b": 2.2, "c": 1.9}, "compliances_at_0_K_per_TPa": {"S11": 11.0, "S22": 10.1, "S33": 9.47, "S12": -3.72, "S13": -3.19, "S23": -1.17}, "mean_linear_expansion_by_temperature_1e-6_per_K": {"100 K": 6.2, "200 K": 9.0, "300 K": 9.9, "400 K": 10.2, "500 K": 10.4, "700 K": 10.6, "1000 K": 10.7, "1300 K": 10.8}, "mean_linear_expansion_from_300_to_1000_K_1e-6_per_K": 10.5, "fully_quasi_harmonic_expansion_at_300_K_1e-6_per_K": 10.3, "electrons_part_of_expansion_1e-6_per_K": 0.1, "mean_gruneisen_parameter_at_300_K": 1.34, "mean_frequency_by_half_of_the_modes_cm-1": {"lower": 97, "upper": 237}, "gruneisen_parameter_by_half_of_the_modes": {"lower": 1.1, "upper": 1.6}, "part_of_mean_expansion_by_half_of_the_modes_1e-6_per_K": {"lower": 4.2, "upper": 5.6}, "thermal_pressure_at_300_K_MPa_per_K": 2.0, "zero_point_swelling_percent_of_volume": 0.41, "volume_at_300_K_Å3_per_atom": 26.17, "density_at_300_K_g_per_cm3": 5.3, "static_bulk_modulus_GPa": 70, "bulk_modulus_at_0_K_GPa": 69, "bulk_modulus_at_300_K_GPa": 68, "heat_capacity_at_constant_pressure_at_300_K_J_per_K_mol_atoms": 24.2, "specific_heat_at_300_K_J_per_g_K": 0.289, "electrons_part_of_heat_capacity_J_per_K_mol_atoms": 0.4, "calculated_wavevectors": [{"at": "q = (1/2, 1/4, 1/2)", "modes_as_cm-1_and_gruneisen_parameter": [[84, 0.9], [84, 0.9], [87, 1.1], [87, 1.1], [93, 1.1], [93, 1.1], [94, 1.4], [94, 1.4], [106, 0.8], [106, 0.8], [118, 1.3], [118, 1.3], [183, 1.91], [183, 1.91], [203, 1.35], [203, 1.35], [231, 1.4], [231, 1.4], [234, 1.21], [234, 1.21], [273, 1.9], [273, 1.9], [299, 2.04], [299, 2.04]]}]}, "measured": ["Measured: density 5.43 g/cm³ (X-ray).", "Measured: linear thermal expansion coefficient 8.3 10⁻⁶/K (293 to 793 K).", "Measured: volume 25.16 Å³/atom (diffraction)."], "ground_state": {"method": "r²SCAN", "program": "dft", "energy_above_hull_meV_per_atom": 0, "magnetic_order": "antiferromagnetic"}, "notes_on_the_results": {"notes": ["The wavevectors were chosen by the learned potential PET-OMat, which gives 7.7 × 10⁻⁶/K for the mean coefficient at 300 K, on a structure that the potential relaxed and DFT didn't. To judge by it, this set may miss the mean coefficient by 0.3 × 10⁻⁶/K, and an axis by 0.7.", "No mode at these wavevectors has a negative Grüneisen parameter.", "In DFT the crystal has no imaginary mode at the wavevectors that were calculated for these numbers, near the volume that zero-point motion gives it. The electrons are smeared by 0.25 eV, which can hide an instability that comes from states near the Fermi level. The crystal is stable throughout the zone in the learned potential PET-OMat, on a structure that the potential relaxed and DFT didn't.", "A separate calculation of its harmonic spectrum, by frozen waves, found no imaginary mode at its own wavevectors.", "The remaining notes are on the crystal's structure and ground state.", "DFT often gives a metal weak moments that the real one lacks, so this one's may not be real."]}, "run_times": {"this_property": ["The learned potential PET-OMat, relaxation, and quasi-harmonic phonons in supercells (8-atom unit cell): 63 s on 4 vCPUs (AMD EPYC).", "r²SCAN single point, 42 runs (spin-polarised): from 23 s (8 atoms, 420 k-points, 546 eV cutoff) to 6.9 min (32 atoms, 48 k-points) on 16 vCPUs, summing to 1.9 h.", "Together these used 30 vCPU-hours."]}}